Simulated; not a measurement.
{"material": "WNi₄ on β-Ga₂O₃(100)", "family": "contacts to zinc oxide and gallium oxide", "design": {"semiconductor": "beta-Ga2O3", "face": "(100)", "contact": "WNi4"}, "name": "WNi₄ on β-Ga₂O₃(100)", "semiconductor": "beta-Ga2O3", "semiconductor_face": "(100)", "contact": "WNi4", "contact_structure": "relaxed from COD 1523560", "contact_space_group": "I4/m", "spin": "none, so any magnetic order is left out", "terminating_element": null, "segregated_element": null, "method": "Periodic cells of alternating semiconductor and contact, each with two interfaces and its own orientation of the contact, which takes the strain. The learned potential PET-MAD chose each cell's endings and arrangement. The DFT code then relaxed all but the semiconductor's middle in r²SCAN (PAW, 480 eV). A barrier joins r²SCAN's Fermi level to the bulk's HSE06 band edges through the electrostatic potential in that middle. It and the interface energy are means of the cell's two interfaces. The interface energy is against the bulk semiconductor and the strained contact, whose strain energy is the learned potential's, at the chemical potentials given, which are in the middle of any range that is left free, and against the pure element for any added atoms. That with no reservoir has each cell at the potentials that favour it least, of those that the two crystals allow. A relaxation has settled once its forces are under 0.12 eV/Å and the next step promises under 0.03 eV, or once they are under 0.35 eV/Å and two steps have gained under 0.03 eV.", "check_against_measurements": {"summary": "This method failed its comparison with measurements on such contacts. Against published electron barriers of 28 contacts on ZnO and β-Ga₂O₃, it was 0.57 eV off (root mean square), and 0.28 eV too low on average. The difference between two contacts was 0.75 eV off, which is worse than the 0.25 eV of predicting none, as it makes barriers vary with the metal far more than measured ones do. Compounds and interface energies are unchecked. That comparison came before the search was made to favour stoichiometric faces, and a rerun of most of its cases was still worse than predicting none. The calculated gaps of ZnO and β-Ga₂O₃ are only 2.50 and 4.19 eV, against a measured 3.35 (as quoted in Allen's thesis, University of Canterbury, 2008) and 4.88 (as quoted by Mock et al., Physical Review B 96, 245205, 2017), so hole barriers are probably too low. So these values are this method's, and aren't known to be a real contact's.", "properties": {}}, "notes": ["every interface is clean and at 0 K; the search lets the outer 3 to 4 Å of each crystal mix, which for a reactive metal can take up most or all of the contact, as that may be only 11 Å thick", "the search is short and can miss the lowest arrangement, and the barriers have no image lowering or band bending", "the k-mesh is shifted to leave out the zone's centre, so states at a band's very edge aren't sampled; a negative barrier means that the Fermi level lies in the band, and its size is rough", "in choosing the cells, any more or less O than a stoichiometric face has was priced at whichever end of the semiconductor's range of chemical potentials favours it least"], "caution": "Some of these results are doubtful; see the notes after them.", "electron_barrier_eV": 0.39, "hole_barrier_eV": 3.8, "hse06_band_gap_eV": 4.19, "interface_energy_J_per_m2": 2.47, "interface_energy_with_no_reservoir_J_per_m2": 2.48, "values_are": "means over the cells", "cells_without_a_result": 0, "barrier_standard_error_eV": 0.14, "barrier_standard_error_is": "from the 0.27 eV by which such a contact's cells usually scatter", "chemical_potentials_against_the_elements_eV": {"Ga": -2.61, "O": -1.74, "W": -0.15, "Ni": -0.04}, "cells": [{"contact_face": "(110)", "contact_strains_percent": [1.4, -1.5], "area_angstrom2": 70.6, "formula": "Ga64Ni67O96W15", "electron_barrier_eV": 0.57, "hole_barrier_eV": 3.61, "interface_energy_J_per_m2": 2.66, "k_mesh": [4, 4, 1], "largest_force_eV_per_angstrom": 0.116, "relaxation_settled": true, "thickest_mixed_layer_angstrom": 0.0, "contact_atoms": 82, "contact_atoms_over_3.6_angstrom_from_the_semiconductors": 57, "structure_from_the_learned_potential": {"lattice_angstrom": [[3.038, 5.808, 0.0], [-9.115, 5.808, 0.0], [-4.038, -0.243, 37.837]], "species": ["Ni", "Ni", "Ni", "Ni", "Ni", "W", "W", "W", "W", "W", "Ni", "Ni", "Ni", "Ni", "Ni", "Ni", "Ni", "Ni", "Ni", "Ni", "Ni", "Ni", "Ni", "Ni", "O", "O", "O", "O", "Ga", "O", "O", "Ga", "Ga", "O", "O", "Ga", "Ga", "Ga", "Ga", "Ga", "O", "O", "O", "O", "O", "O", "O", "O", "Ga", "Ga", "Ga", "Ga", "Ga", "Ga", "Ga", "Ga", "O", "O", "O", "O", "O", "O", "O", "O", "O", "O", "O", "O", "O", "O", "O", "O", "Ga", "Ga", "Ga", "Ga", "Ga", "Ga", "Ga", "Ga", "O", "O", "O", "O", "O", "O", "O", "O", "Ga", "Ga", "Ga", "Ga", "Ga", "Ga", "Ga", "Ga", "O", "O", "O", "O", "O", "O", "O", "O", "O", "O", "O", "O", "O", "O", "O", "O", "Ga", "Ga", "Ga", "Ga", "Ga", "Ga", "Ga", "Ga", "O", "O", "O", "O", "O", "O", "O", "O", "Ga", "Ga", "Ga", "Ga", "Ga", "Ga", "Ga", "Ga", "O", "O", "O", "O", "O", "O", "O", "O", "O", "O", "O", "O", "O", "O", "O", "O", "Ga", "Ga", "Ga", "Ga", "Ga", "Ga", "Ga", "Ga", "O", "O", "O", "O", "O", "O", "O", "O", "Ga", "Ga", "Ga", "Ga", "O", "Ga", "Ga", "Ga", "O", "O", "O", "O", "O", "Ga", "O", "O", "Ni", "Ni", "Ni", "Ni", "Ni", "Ni", "Ni", "Ni", "Ni", "Ni", "Ni", "Ni", "Ni", "W", "W", "W", "W", "W", "Ni", "Ni", "Ni", "Ni", "Ni", "Ni", "Ni", "Ni", "Ni", "Ni", "Ni", "Ni", "Ni", "Ni", "Ni", "Ni", "Ni", "Ni", "Ni", "Ni", "W", "W", "W", "W", "W", "Ni", "Ni", "Ni", "Ni", "Ni", "Ni", "Ni", "Ni", "Ni", "Ni", "Ni", "Ni", "Ni", "Ni", "Ni"], "cartesian_positions_angstrom": [[-5.157, 5.925, -15.806], [-5.776, 9.42, -15.815], [-1.513, 8.226, -15.725], [-0.351, 1.293, -15.727], [-0.949, 4.74, -15.701], [-7.058, 7.434, -15.027], [-3.397, 9.741, -14.988], [1.441, 5.115, -14.963], [-2.803, 6.251, -14.895], [-2.24, 2.781, -14.843], [-4.718, 7.782, -14.213], [-8.381, 5.464, -14.218], [0.159, 3.108, -14.16], [-4.093, 4.302, -14.137], [-0.428, 6.58, -14.125], [-6.003, 5.799, -13.459], [-6.536, 9.241, -13.432], [-2.325, 8.136, -13.348], [-1.15, 1.206, -13.251], [-1.728, 4.63, -13.241], [-4.256, 9.657, -12.76], [-7.855, 7.26, -12.762], [0.691, 4.942, -12.692], [-3.802, 6.205, -12.632], [-1.572, 4.249, -11.131], [-1.521, 1.661, -11.131], [-1.457, 7.452, -11.098], [-4.501, 7.312, -11.011], [-6.049, 8.685, -10.933], [1.445, 4.294, -10.99], [-4.511, 4.212, -10.92], [-2.984, 8.705, -10.85], [-0.035, 2.957, -10.835], [-7.627, 7.447, -10.858], [-4.564, 10.018, -10.842], [-3.055, 2.942, -10.8], [-1.521, 5.859, -10.115], [1.498, 5.912, -10.034], [-4.538, 5.778, -9.933], [-7.603, 5.817, -9.942], [-0.032, 5.878, -9.042], [-2.974, 5.839, -8.998], [-0.043, 0.094, -8.999], [-6.08, 8.702, -8.982], [-6.073, 5.864, -8.964], [-0.034, 2.938, -8.932], [-3.02, 8.669, -8.93], [-3.01, 2.881, -8.901], [1.524, 2.923, -7.903], [-4.566, 8.721, -7.9], [-4.552, 2.915, -7.855], [-1.512, 2.938, -7.815], [-0.002, 5.748, -7.046], [-3.026, 5.753, -7.032], [-6.086, 11.549, -7.033], [-6.079, 5.741, -7.02], [-4.568, 10.341, -7.047], [1.512, 4.534, -7.037], [-4.547, 4.541, -7.027], [-1.51, 4.541, -6.963], [-7.602, 7.156, -6.916], [-4.555, 7.15, -6.91], [-1.521, 1.336, -6.895], [-1.509, 7.146, -6.889], [-3.045, 5.963, -5.065], [0.008, 5.96, -5.067], [-6.082, 5.957, -5.072], [0.006, 0.148, -5.072], [-3.038, 8.578, -4.931], [-3.038, 2.77, -4.931], [-6.076, 8.578, -4.931], [0.0, 2.77, -4.931], [-1.519, 7.369, -4.864], [-1.519, 1.561, -4.864], [-4.557, 7.369, -4.864], [-7.596, 7.369, -4.864], [-3.038, 4.38, -4.054], [0.0, 4.38, -4.054], [-6.076, 4.38, -4.054], [-6.076, 10.188, -4.054], [-1.519, 4.423, -3.02], [1.519, 4.423, -3.02], [-4.557, 4.423, -3.02], [-4.557, 10.231, -3.02], [-1.519, 7.234, -2.931], [-1.519, 1.426, -2.931], [-4.557, 7.234, -2.931], [-7.596, 7.234, -2.931], [0.0, 7.276, -1.897], [0.0, 1.469, -1.897], [-3.038, 7.276, -1.897], [-6.076, 7.276, -1.897], [-1.519, 4.288, -1.087], [1.519, 4.288, -1.087], [-4.557, 4.288, -1.087], [-4.557, 10.096, -1.087], [0.0, 3.079, -1.02], [-6.076, 8.886, -1.02], [-3.038, 3.079, -1.02], [-3.038, 8.886, -1.02], [0.0, 5.69, -0.913], [-6.076, 11.498, -0.913], [-3.038, 5.69, -0.913], [-6.076, 5.69, -0.913], [-1.519, 4.504, 0.913], [1.519, 4.504, 0.913], [-4.557, 4.504, 0.913], [-4.557, 10.312, 0.913], [-1.519, 7.116, 1.02], [-1.519, 1.308, 1.02], [-4.557, 7.116, 1.02], [-7.596, 7.116, 1.02], [0.0, 5.907, 1.087], [0.0, 0.099, 1.087], [-3.038, 5.907, 1.087], [-6.076, 5.907, 1.087], [-1.519, 2.918, 1.897], [1.519, 2.918, 1.897], [-4.557, 2.918, 1.897], [-4.557, 8.726, 1.897], [0.0, 2.961, 2.931], [-6.076, 8.769, 2.931], [-3.038, 2.961, 2.931], [-3.038, 8.769, 2.931], [0.0, 5.772, 3.02], [-6.076, 11.58, 3.02], [-3.038, 5.772, 3.02], [-6.076, 5.772, 3.02], [1.519, 5.814, 4.054], [-7.596, 5.814, 4.054], [-1.519, 5.814, 4.054], [-4.557, 5.814, 4.054], [0.0, 2.826, 4.864], [-6.076, 8.634, 4.864], [-3.038, 2.826, 4.864], [-3.038, 8.634, 4.864], [-7.596, 7.424, 4.931], [-4.557, 7.424, 4.931], [-1.519, 1.616, 4.931], [-1.519, 7.424, 4.931], [1.511, 4.235, 5.064], [-4.544, 10.04, 5.062], [-1.531, 4.235, 5.076], [-4.55, 4.237, 5.075], [-6.085, 8.864, 6.878], [-0.022, 3.06, 6.893], [-3.038, 3.036, 6.922], [-3.002, 8.836, 6.923], [-6.097, 11.466, 6.992], [-0.03, 5.673, 7.012], [-6.057, 5.636, 7.02], [-3.014, 5.656, 7.048], [-4.56, 10.262, 6.997], [1.489, 4.464, 7.022], [-4.53, 4.439, 7.045], [-1.522, 4.44, 7.069], [-0.021, 1.469, 7.83], [-6.072, 7.274, 7.821], [-0.032, 7.268, 7.901], [-2.986, 7.265, 7.915], [-7.607, 7.326, 8.861], [-4.555, 7.298, 8.884], [-1.53, 1.499, 8.917], [-4.576, 10.143, 8.917], [1.462, 4.356, 8.983], [-4.493, 4.275, 9.029], [-1.493, 7.258, 9.067], [-1.512, 4.353, 9.096], [-6.086, 4.35, 9.897], [-6.092, 10.223, 9.912], [0.015, 4.313, 10.107], [-3.027, 4.321, 10.131], [-6.085, 5.994, 10.746], [-1.459, 1.448, 10.816], [-4.59, 7.309, 10.778], [-7.622, 7.268, 10.776], [-3.189, 8.622, 10.902], [-0.004, 0.165, 10.907], [-6.112, 8.63, 10.92], [0.007, 2.72, 11.064], [-3.094, 5.938, 11.088], [-1.466, 7.096, 11.026], [0.097, 5.892, 11.168], [-2.903, 2.749, 11.183], [-6.575, 9.606, 12.59], [-2.436, 8.56, 12.638], [-6.074, 6.133, 12.675], [0.545, 5.37, 13.179], [-3.672, 6.423, 13.196], [-3.112, 3.008, 13.203], [-7.992, 7.641, 13.309], [-4.317, 9.984, 13.364], [-1.347, 6.844, 14.028], [2.914, 5.672, 14.065], [-5.555, 7.98, 14.09], [-0.735, 3.366, 14.069], [-4.974, 4.53, 14.128], [-1.978, 1.389, 14.755], [-2.58, 4.86, 14.798], [1.63, 3.714, 14.835], [-3.225, 8.322, 14.89], [-6.899, 6.031, 14.913], [-0.233, 5.235, 15.595], [-3.864, 2.882, 15.607], [-4.488, 6.357, 15.651], [0.337, 1.731, 15.664], [-5.126, 9.835, 15.704], [2.131, 5.572, 16.463], [-1.508, 3.256, 16.452], [-2.109, 6.717, 16.47], [-5.774, 4.38, 16.502], [-6.381, 7.882, 16.492], [0.266, 7.082, 17.196], [-3.392, 4.744, 17.218], [-4.015, 8.21, 17.28], [-7.67, 5.898, 17.288], [0.85, 3.595, 17.242], [-0.407, 1.627, 18.043], [-1.007, 5.115, 18.036], [-1.621, 8.578, 18.06], [-5.274, 6.245, 18.065], [-5.883, 9.74, 18.062], [-2.295, 3.132, 18.844], [-2.911, 6.602, 18.877], [-6.558, 4.267, 18.894], [-7.161, 7.761, 18.87], [1.351, 5.453, 18.844], [-0.543, 6.964, 19.664], [-4.197, 4.619, 19.685], [-4.805, 8.094, 19.695], [-8.44, 5.78, 19.676], [0.073, 3.474, 19.654], [-1.184, 1.509, 20.436], [-1.803, 4.994, 20.465], [-2.437, 8.458, 20.534], [-6.064, 6.126, 20.504], [-6.656, 9.622, 20.46], [-3.094, 3.016, 21.249], [-3.706, 6.48, 21.283], [-4.306, 9.958, 21.286], [-7.933, 7.639, 21.247], [0.561, 5.337, 21.224]]}, "structure_relaxed_in_r2scan": {"lattice_angstrom": [[3.038, 5.808, 0.0], [-9.115, 5.808, 0.0], [-3.994, -0.281, 37.873]], "species": ["Ni", "Ni", "Ni", "Ni", "Ni", "W", "W", "W", "W", "W", "Ni", "Ni", "Ni", "Ni", "Ni", "Ni", "Ni", "Ni", "Ni", "Ni", "Ni", "Ni", "Ni", "Ni", "O", "O", "O", "O", "Ga", "O", "O", "Ga", "Ga", "O", "O", "Ga", "Ga", "Ga", "Ga", "Ga", "O", "O", "O", "O", "O", "O", "O", "O", "Ga", "Ga", "Ga", "Ga", "Ga", "Ga", "Ga", "Ga", "O", "O", "O", "O", "O", "O", "O", "O", "O", "O", "O", "O", "O", "O", "O", "O", "Ga", "Ga", "Ga", "Ga", "Ga", "Ga", "Ga", "Ga", "O", "O", "O", "O", "O", "O", "O", "O", "Ga", "Ga", "Ga", "Ga", "Ga", "Ga", "Ga", "Ga", "O", "O", "O", "O", "O", "O", "O", "O", "O", "O", "O", "O", "O", "O", "O", "O", "Ga", "Ga", "Ga", "Ga", "Ga", "Ga", "Ga", "Ga", "O", "O", "O", "O", "O", "O", "O", "O", "Ga", "Ga", "Ga", "Ga", "Ga", "Ga", "Ga", "Ga", "O", "O", "O", "O", "O", "O", "O", "O", "O", "O", "O", "O", "O", "O", "O", "O", "Ga", "Ga", "Ga", "Ga", "Ga", "Ga", "Ga", "Ga", "O", "O", "O", "O", "O", "O", "O", "O", "Ga", "Ga", "Ga", "Ga", "O", "Ga", "Ga", "Ga", "O", "O", "O", "O", "O", "Ga", "O", "O", "Ni", "Ni", "Ni", "Ni", "Ni", "Ni", "Ni", "Ni", "Ni", "Ni", "Ni", "Ni", "Ni", "W", "W", "W", "W", "W", "Ni", "Ni", "Ni", "Ni", "Ni", "Ni", "Ni", "Ni", "Ni", "Ni", "Ni", "Ni", "Ni", "Ni", "Ni", "Ni", "Ni", "Ni", "Ni", "Ni", "W", "W", "W", "W", "W", "Ni", "Ni", "Ni", "Ni", "Ni", "Ni", "Ni", "Ni", "Ni", "Ni", "Ni", "Ni", "Ni", "Ni", "Ni"], "cartesian_positions_angstrom": [[-5.175, 5.953, -15.822], [-5.804, 9.444, -15.826], [-1.536, 8.251, -15.761], [-0.364, 1.331, -15.76], [-0.966, 4.772, -15.726], [-7.085, 7.463, -15.043], [-3.422, 9.772, -15.017], [1.43, 5.143, -14.998], [-2.817, 6.278, -14.938], [-2.25, 2.811, -14.928], [-4.742, 7.816, -14.225], [-8.404, 5.487, -14.234], [0.134, 3.153, -14.163], [-4.092, 4.307, -14.15], [-0.438, 6.62, -14.138], [-6.001, 5.82, -13.497], [-6.528, 9.268, -13.429], [-2.357, 8.178, -13.398], [-1.145, 1.242, -13.326], [-1.711, 4.657, -13.282], [-4.23, 9.712, -12.76], [-7.853, 7.296, -12.776], [0.705, 4.976, -12.705], [-3.803, 6.248, -12.684], [-1.572, 4.242, -11.068], [-1.518, 1.671, -11.039], [-1.411, 7.43, -10.979], [-4.512, 7.288, -10.986], [-6.033, 8.664, -10.991], [1.39, 4.32, -10.966], [-4.478, 4.189, -10.872], [-2.955, 8.682, -10.917], [-0.034, 2.956, -10.822], [-7.646, 7.45, -10.828], [-4.565, 10.01, -10.808], [-3.035, 2.927, -10.741], [-1.516, 5.836, -10.06], [1.492, 5.909, -9.999], [-4.543, 5.766, -9.928], [-7.61, 5.814, -9.941], [-0.026, 5.863, -8.969], [-2.987, 5.824, -8.952], [-0.043, 0.078, -8.958], [-6.083, 8.702, -8.972], [-6.078, 5.85, -8.938], [-0.03, 2.942, -8.886], [-3.015, 8.664, -8.93], [-3.001, 2.887, -8.83], [1.536, 2.921, -7.903], [-4.561, 8.721, -7.932], [-4.566, 2.917, -7.855], [-1.5, 2.938, -7.783], [0.002, 5.737, -7.032], [-3.032, 5.746, -7.026], [-6.08, 11.532, -7.028], [-6.08, 5.735, -7.022], [-4.564, 10.323, -7.005], [1.518, 4.517, -6.976], [-4.555, 4.53, -6.97], [-1.51, 4.537, -6.9], [-7.599, 7.152, -6.879], [-4.555, 7.154, -6.881], [-1.515, 1.329, -6.849], [-1.516, 7.147, -6.853], [-3.049, 5.97, -5.03], [0.008, 5.969, -5.029], [-6.081, 5.964, -5.04], [0.01, 0.154, -5.038], [-3.038, 8.578, -4.931], [-3.038, 2.77, -4.931], [-6.076, 8.578, -4.931], [0.0, 2.77, -4.931], [-1.519, 7.369, -4.864], [-1.519, 1.561, -4.864], [-4.557, 7.369, -4.864], [-7.596, 7.369, -4.864], [-3.038, 4.38, -4.054], [0.0, 4.38, -4.054], [-6.076, 4.38, -4.054], [-6.076, 10.188, -4.054], [-1.519, 4.423, -3.02], [1.519, 4.423, -3.02], [-4.557, 4.423, -3.02], [-4.557, 10.231, -3.02], [-1.519, 7.234, -2.931], [-1.519, 1.426, -2.931], [-4.557, 7.234, -2.931], [-7.596, 7.234, -2.931], [0.0, 7.276, -1.897], [0.0, 1.469, -1.897], [-3.038, 7.276, -1.897], [-6.076, 7.276, -1.897], [-1.519, 4.288, -1.087], [1.519, 4.288, -1.087], [-4.557, 4.288, -1.087], [-4.557, 10.096, -1.087], [0.0, 3.079, -1.02], [-6.076, 8.886, -1.02], [-3.038, 3.079, -1.02], [-3.038, 8.886, -1.02], [0.0, 5.69, -0.913], [-6.076, 11.498, -0.913], [-3.038, 5.69, -0.913], [-6.076, 5.69, -0.913], [-1.519, 4.504, 0.913], [1.519, 4.504, 0.913], [-4.557, 4.504, 0.913], [-4.557, 10.312, 0.913], [-1.519, 7.116, 1.02], [-1.519, 1.308, 1.02], [-4.557, 7.116, 1.02], [-7.596, 7.116, 1.02], [0.0, 5.907, 1.087], [0.0, 0.099, 1.087], [-3.038, 5.907, 1.087], [-6.076, 5.907, 1.087], [-1.519, 2.918, 1.897], [1.519, 2.918, 1.897], [-4.557, 2.918, 1.897], [-4.557, 8.726, 1.897], [0.0, 2.961, 2.931], [-6.076, 8.769, 2.931], [-3.038, 2.961, 2.931], [-3.038, 8.769, 2.931], [0.0, 5.772, 3.02], [-6.076, 11.58, 3.02], [-3.038, 5.772, 3.02], [-6.076, 5.772, 3.02], [1.519, 5.814, 4.054], [-7.596, 5.814, 4.054], [-1.519, 5.814, 4.054], [-4.557, 5.814, 4.054], [0.0, 2.826, 4.864], [-6.076, 8.634, 4.864], [-3.038, 2.826, 4.864], [-3.038, 8.634, 4.864], [-7.596, 7.424, 4.931], [-4.557, 7.424, 4.931], [-1.519, 1.616, 4.931], [-1.519, 7.424, 4.931], [1.508, 4.228, 5.028], [-4.549, 10.033, 5.028], [-1.533, 4.227, 5.038], [-4.555, 4.231, 5.039], [-6.092, 8.865, 6.843], [-0.023, 3.06, 6.859], [-3.05, 3.037, 6.88], [-3.01, 8.835, 6.883], [-6.099, 11.484, 6.925], [-0.041, 5.679, 6.96], [-6.064, 5.654, 6.965], [-3.028, 5.667, 7.002], [-4.565, 10.269, 6.989], [1.488, 4.476, 7.011], [-4.542, 4.447, 7.044], [-1.534, 4.447, 7.064], [-0.016, 1.466, 7.831], [-6.089, 7.277, 7.831], [-0.062, 7.266, 7.892], [-2.986, 7.263, 7.93], [-7.614, 7.33, 8.858], [-4.565, 7.313, 8.853], [-1.546, 1.499, 8.862], [-4.587, 10.17, 8.877], [1.466, 4.375, 8.93], [-4.518, 4.261, 8.987], [-1.5, 7.253, 9.054], [-1.532, 4.347, 9.03], [-6.102, 4.365, 9.888], [-6.097, 10.229, 9.898], [0.004, 4.323, 10.041], [-3.044, 4.294, 10.101], [-6.083, 6.007, 10.715], [-1.466, 1.468, 10.766], [-4.598, 7.307, 10.769], [-7.634, 7.286, 10.839], [-3.298, 8.694, 10.924], [-0.031, 0.185, 10.852], [-6.123, 8.653, 10.887], [-0.019, 2.74, 10.968], [-3.124, 5.929, 10.981], [-1.478, 6.995, 11.156], [0.123, 5.872, 11.124], [-2.855, 2.77, 11.179], [-6.566, 9.571, 12.624], [-2.419, 8.575, 12.586], [-6.074, 6.128, 12.677], [0.535, 5.356, 13.195], [-3.667, 6.477, 13.244], [-3.1, 3.002, 13.21], [-7.955, 7.621, 13.337], [-4.296, 9.977, 13.379], [-1.333, 6.839, 13.992], [2.927, 5.683, 14.067], [-5.538, 7.975, 14.105], [-0.729, 3.346, 14.068], [-4.942, 4.531, 14.125], [-1.964, 1.373, 14.805], [-2.568, 4.868, 14.824], [1.642, 3.712, 14.86], [-3.199, 8.332, 14.886], [-6.868, 6.02, 14.925], [-0.21, 5.232, 15.589], [-3.833, 2.88, 15.6], [-4.466, 6.363, 15.668], [0.366, 1.725, 15.678], [-5.107, 9.832, 15.711], [2.145, 5.567, 16.47], [-1.485, 3.243, 16.452], [-2.083, 6.716, 16.456], [-5.758, 4.38, 16.5], [-6.372, 7.882, 16.497], [0.278, 7.074, 17.228], [-3.378, 4.737, 17.232], [-3.997, 8.207, 17.29], [-7.653, 5.89, 17.311], [0.869, 3.588, 17.268], [-0.389, 1.619, 18.051], [-0.992, 5.107, 18.032], [-1.604, 8.574, 18.054], [-5.261, 6.238, 18.062], [-5.868, 9.731, 18.069], [-2.27, 3.13, 18.857], [-2.885, 6.598, 18.874], [-6.533, 4.263, 18.892], [-7.141, 7.756, 18.882], [1.371, 5.446, 18.862], [-0.507, 6.96, 19.681], [-4.16, 4.62, 19.696], [-4.774, 8.093, 19.702], [-8.412, 5.78, 19.692], [0.103, 3.475, 19.676], [-1.158, 1.504, 20.437], [-1.768, 4.993, 20.462], [-2.4, 8.461, 20.512], [-6.036, 6.125, 20.492], [-6.63, 9.619, 20.456], [-3.063, 3.012, 21.264], [-3.677, 6.479, 21.289], [-4.278, 9.956, 21.297], [-7.905, 7.631, 21.27], [0.599, 5.326, 21.249]]}}, {"contact_face": "(121)", "contact_strains_percent": [0.8, -4.7], "area_angstrom2": 52.9, "formula": "Ga48Ni56O72W14", "electron_barrier_eV": 0.4, "hole_barrier_eV": 3.78, "interface_energy_J_per_m2": 2.36, "k_mesh": [4, 4, 1], "largest_force_eV_per_angstrom": 0.085, "relaxation_settled": true, "thickest_mixed_layer_angstrom": 0.0, "contact_atoms": 70, "contact_atoms_over_3.6_angstrom_from_the_semiconductors": 50, "structure_from_the_learned_potential": {"lattice_angstrom": [[3.038, 5.808, 0.0], [-6.077, 5.808, 0.0], [3.379, 0.433, 38.88]], "species": ["Ni", "W", "Ni", "W", "Ni", "Ni", "Ni", "Ni", "Ni", "Ni", "Ni", "Ni", "Ni", "Ni", "Ni", "W", "W", "Ni", "Ni", "Ni", "O", "O", "O", "Ga", "O", "O", "Ga", "Ga", "O", "Ga", "Ga", "Ga", "O", "O", "O", "O", "O", "O", "Ga", "Ga", "Ga", "Ga", "Ga", "Ga", "O", "O", "O", "O", "O", "O", "O", "O", "O", "O", "O", "O", "Ga", "Ga", "Ga", "Ga", "Ga", "Ga", "O", "O", "O", "O", "O", "O", "Ga", "Ga", "Ga", "Ga", "Ga", "Ga", "O", "O", "O", "O", "O", "O", "O", "O", "O", "O", "O", "O", "Ga", "Ga", "Ga", "Ga", "Ga", "Ga", "O", "O", "O", "O", "O", "O", "Ga", "Ga", "Ga", "Ga", "Ga", "Ga", "O", "O", "O", "O", "O", "O", "O", "O", "O", "O", "O", "O", "Ga", "Ga", "Ga", "Ga", "Ga", "Ga", "O", "O", "O", "O", "O", "O", "Ga", "Ga", "Ga", "O", "Ga", "Ga", "O", "O", "O", "Ga", "O", "O", "Ni", "Ni", "W", "W", "Ni", "Ni", "Ni", "Ni", "Ni", "Ni", "Ni", "Ni", "Ni", "Ni", "W", "W", "Ni", "Ni", "Ni", "Ni", "Ni", "Ni", "Ni", "Ni", "W", "W", "Ni", "Ni", "Ni", "Ni", "Ni", "Ni", "Ni", "Ni", "W", "W", "Ni", "Ni", "Ni", "Ni", "Ni", "Ni", "Ni", "Ni", "W", "W", "Ni", "Ni", "Ni", "Ni"], "cartesian_positions_angstrom": [[-1.184, 2.748, -15.296], [-2.348, 7.418, -15.302], [-4.782, 7.99, -15.308], [0.696, 4.535, -15.274], [-1.743, 5.075, -15.292], [-4.207, 5.677, -15.242], [-2.968, 9.78, -15.277], [-0.549, 9.178, -15.223], [0.078, 6.874, -15.216], [-0.493, 0.466, -15.102], [0.177, 3.085, -13.359], [-3.446, 8.382, -13.327], [-2.791, 6.063, -13.313], [-0.418, 5.417, -13.266], [-2.243, 3.724, -13.209], [-1.625, 10.144, -13.192], [1.436, 7.193, -13.123], [-1.02, 7.749, -13.059], [1.99, 4.841, -12.994], [-5.172, 6.673, -12.993], [-1.573, 1.541, -11.041], [-1.523, 10.078, -11.042], [-4.623, 7.348, -11.044], [0.024, 3.024, -10.959], [1.608, 4.275, -10.984], [-1.468, 7.43, -10.974], [-3.058, 8.63, -10.911], [-3.027, 2.959, -10.828], [-1.541, 4.239, -10.894], [-4.57, 5.826, -9.99], [-1.514, 5.846, -9.994], [1.53, 5.815, -9.962], [-3.046, 5.867, -8.995], [0.006, 2.893, -9.005], [0.004, 5.869, -8.979], [0.007, 0.052, -8.968], [-3.037, 8.692, -8.979], [-3.044, 2.903, -8.928], [-1.497, 2.921, -7.895], [1.513, 2.909, -7.906], [-1.534, 8.718, -7.871], [-3.04, 5.735, -7.03], [0.003, 5.737, -7.027], [-3.04, 11.546, -7.018], [-1.514, 4.528, -7.025], [1.52, 4.52, -7.034], [-4.562, 4.525, -7.017], [1.527, 7.152, -6.909], [-4.556, 7.15, -6.908], [-1.525, 7.143, -6.902], [-3.039, 5.957, -5.071], [-0.002, 0.15, -5.068], [0.004, 5.958, -5.073], [-3.038, 8.578, -4.931], [0.0, 2.77, -4.931], [0.0, 8.578, -4.931], [-1.519, 7.369, -4.864], [-4.557, 7.369, -4.864], [-1.519, 1.561, -4.864], [-3.038, 4.38, -4.054], [-3.038, 10.188, -4.054], [0.0, 4.38, -4.054], [-1.519, 4.423, -3.02], [-4.557, 4.423, -3.02], [1.519, 4.423, -3.02], [-1.519, 7.234, -2.931], [-4.557, 7.234, -2.931], [1.519, 7.234, -2.931], [0.0, 7.276, -1.897], [-3.038, 7.276, -1.897], [0.0, 1.469, -1.897], [-1.519, 4.288, -1.087], [-1.519, 10.096, -1.087], [1.519, 4.288, -1.087], [0.0, 3.079, -1.02], [-3.038, 3.079, -1.02], [-3.038, 8.886, -1.02], [0.0, 5.69, -0.913], [-3.038, 5.69, -0.913], [-3.038, 11.498, -0.913], [-1.519, 4.504, 0.913], [-4.557, 4.504, 0.913], [1.519, 4.504, 0.913], [-1.519, 7.116, 1.02], [-4.557, 7.116, 1.02], [1.519, 7.116, 1.02], [0.0, 5.907, 1.087], [-3.038, 5.907, 1.087], [0.0, 0.099, 1.087], [-1.519, 2.918, 1.897], [-1.519, 8.726, 1.897], [1.519, 2.918, 1.897], [0.0, 2.961, 2.931], [-3.038, 2.961, 2.931], [-3.038, 8.769, 2.931], [0.0, 5.772, 3.02], [-3.038, 5.772, 3.02], [-3.038, 11.58, 3.02], [1.519, 5.814, 4.054], [-1.519, 5.814, 4.054], [-4.557, 5.814, 4.054], [0.0, 2.826, 4.864], [0.0, 8.634, 4.864], [-3.038, 8.634, 4.864], [-4.557, 7.424, 4.931], [-1.519, 1.616, 4.931], [-1.519, 7.424, 4.931], [1.517, 4.236, 5.07], [-1.522, 4.236, 5.071], [-1.513, 10.043, 5.069], [0.0, 3.052, 6.898], [-3.036, 8.856, 6.902], [-3.045, 3.039, 6.914], [-3.043, 11.473, 6.996], [-0.0, 5.666, 7.032], [-3.037, 5.666, 7.032], [-1.521, 4.457, 7.023], [-4.56, 4.456, 7.024], [1.52, 4.456, 7.034], [-0.012, 1.468, 7.85], [-3.021, 7.286, 7.885], [-0.014, 7.272, 7.907], [-4.57, 7.291, 8.916], [-1.511, 1.485, 8.951], [-1.519, 4.316, 8.973], [-1.533, 10.145, 8.984], [-1.524, 7.307, 8.995], [1.543, 4.334, 9.007], [-3.041, 4.388, 9.955], [-0.0, 4.356, 9.99], [-3.023, 10.154, 10.034], [-0.005, 5.969, 10.871], [-4.546, 7.348, 10.816], [1.499, 7.234, 10.866], [-3.026, 8.568, 10.975], [-0.032, 2.761, 10.965], [-3.119, 5.919, 10.99], [-1.559, 7.189, 10.958], [-6.023, 5.939, 11.058], [-2.958, 2.888, 11.074], [-3.377, 5.502, 13.024], [-0.343, 2.602, 13.04], [-2.816, 3.144, 13.137], [-5.842, 6.016, 13.212], [-0.94, 4.94, 13.253], [-3.975, 7.818, 13.26], [-2.214, 9.527, 13.262], [0.878, 6.646, 13.303], [1.432, 4.306, 13.326], [-1.562, 7.255, 13.369], [-1.406, 3.47, 15.21], [-3.842, 4.08, 15.211], [-4.439, 6.382, 15.249], [-0.782, 1.175, 15.269], [1.015, 2.924, 15.291], [-2.024, 5.808, 15.296], [0.402, 5.27, 15.32], [-3.215, 10.492, 15.3], [-2.641, 8.16, 15.331], [-0.168, 7.601, 15.32], [-4.896, 5.044, 17.348], [-1.854, 2.142, 17.353], [-2.47, 4.443, 17.339], [0.577, 1.543, 17.358], [-1.255, 8.521, 17.379], [1.785, 5.613, 17.385], [-3.089, 6.766, 17.377], [-0.057, 3.864, 17.364], [-0.65, 6.182, 17.384], [-3.693, 9.084, 17.387], [-4.15, 7.726, 19.445], [-1.112, 4.826, 19.436], [-1.71, 7.137, 19.446], [1.326, 4.232, 19.45], [-3.535, 5.391, 19.452], [-0.499, 2.488, 19.444], [-2.333, 9.453, 19.46], [0.71, 6.55, 19.458], [-2.925, 3.055, 19.457], [-5.959, 5.958, 19.469], [-3.389, 10.411, 21.521], [-0.351, 7.506, 21.511], [-3.99, 4.015, 21.518], [-0.942, 1.11, 21.526], [-2.791, 8.069, 21.533], [0.252, 5.171, 21.532], [-4.599, 6.339, 21.575], [-1.572, 3.434, 21.534], [-2.176, 5.746, 21.561], [0.851, 2.834, 21.545]]}, "structure_relaxed_in_r2scan": {"lattice_angstrom": [[3.038, 5.808, 0.0], [-6.077, 5.808, 0.0], [3.255, 0.368, 38.906]], "species": ["Ni", "W", "Ni", "W", "Ni", "Ni", "Ni", "Ni", "Ni", "Ni", "Ni", "Ni", "Ni", "Ni", "Ni", "W", "W", "Ni", "Ni", "Ni", "O", "O", "O", "Ga", "O", "O", "Ga", "Ga", "O", "Ga", "Ga", "Ga", "O", "O", "O", "O", "O", "O", "Ga", "Ga", "Ga", "Ga", "Ga", "Ga", "O", "O", "O", "O", "O", "O", "O", "O", "O", "O", "O", "O", "Ga", "Ga", "Ga", "Ga", "Ga", "Ga", "O", "O", "O", "O", "O", "O", "Ga", "Ga", "Ga", "Ga", "Ga", "Ga", "O", "O", "O", "O", "O", "O", "O", "O", "O", "O", "O", "O", "Ga", "Ga", "Ga", "Ga", "Ga", "Ga", "O", "O", "O", "O", "O", "O", "Ga", "Ga", "Ga", "Ga", "Ga", "Ga", "O", "O", "O", "O", "O", "O", "O", "O", "O", "O", "O", "O", "Ga", "Ga", "Ga", "Ga", "Ga", "Ga", "O", "O", "O", "O", "O", "O", "Ga", "Ga", "Ga", "O", "Ga", "Ga", "O", "O", "O", "Ga", "O", "O", "Ni", "Ni", "W", "W", "Ni", "Ni", "Ni", "Ni", "Ni", "Ni", "Ni", "Ni", "Ni", "Ni", "W", "W", "Ni", "Ni", "Ni", "Ni", "Ni", "Ni", "Ni", "Ni", "W", "W", "Ni", "Ni", "Ni", "Ni", "Ni", "Ni", "Ni", "Ni", "W", "W", "Ni", "Ni", "Ni", "Ni", "Ni", "Ni", "Ni", "Ni", "W", "W", "Ni", "Ni", "Ni", "Ni"], "cartesian_positions_angstrom": [[-1.158, 2.771, -15.327], [-2.324, 7.449, -15.321], [-4.763, 8.011, -15.328], [0.714, 4.553, -15.305], [-1.715, 5.09, -15.32], [-4.183, 5.697, -15.268], [-2.942, 9.803, -15.294], [-0.52, 9.189, -15.228], [0.11, 6.884, -15.196], [-0.47, 0.488, -15.084], [0.196, 3.079, -13.378], [-3.45, 8.395, -13.335], [-2.779, 6.075, -13.337], [-0.422, 5.412, -13.295], [-2.244, 3.734, -13.225], [-1.64, 10.141, -13.21], [1.444, 7.224, -13.113], [-1.028, 7.743, -13.073], [1.977, 4.855, -13.058], [-5.147, 6.68, -13.0], [-1.6, 1.513, -11.027], [-1.526, 10.097, -11.019], [-4.642, 7.362, -10.996], [0.031, 3.045, -10.973], [1.614, 4.265, -10.95], [-1.473, 7.437, -10.906], [-3.06, 8.626, -10.917], [-3.038, 2.97, -10.847], [-1.545, 4.232, -10.826], [-4.579, 5.837, -9.97], [-1.517, 5.849, -9.955], [1.526, 5.802, -9.946], [-3.059, 5.869, -8.955], [0.003, 2.892, -8.969], [0.009, 5.862, -8.937], [-0.001, 0.049, -8.931], [-3.038, 8.7, -8.946], [-3.047, 2.905, -8.906], [-1.503, 2.924, -7.896], [1.512, 2.912, -7.901], [-1.533, 8.721, -7.87], [-3.044, 5.729, -7.024], [0.002, 5.73, -7.016], [-3.042, 11.539, -7.011], [-1.518, 4.522, -6.981], [1.517, 4.51, -6.98], [-4.564, 4.517, -6.969], [1.524, 7.154, -6.875], [-4.559, 7.15, -6.873], [-1.525, 7.144, -6.87], [-3.04, 5.963, -5.04], [-0.003, 0.157, -5.037], [0.002, 5.964, -5.04], [-3.038, 8.578, -4.931], [0.0, 2.77, -4.931], [0.0, 8.578, -4.931], [-1.519, 7.369, -4.864], [-4.557, 7.369, -4.864], [-1.519, 1.561, -4.864], [-3.038, 4.38, -4.054], [-3.038, 10.188, -4.054], [0.0, 4.38, -4.054], [-1.519, 4.423, -3.02], [-4.557, 4.423, -3.02], [1.519, 4.423, -3.02], [-1.519, 7.234, -2.931], [-4.557, 7.234, -2.931], [1.519, 7.234, -2.931], [0.0, 7.276, -1.897], [-3.038, 7.276, -1.897], [0.0, 1.469, -1.897], [-1.519, 4.288, -1.087], [-1.519, 10.096, -1.087], [1.519, 4.288, -1.087], [0.0, 3.079, -1.02], [-3.038, 3.079, -1.02], [-3.038, 8.886, -1.02], [0.0, 5.69, -0.913], [-3.038, 5.69, -0.913], [-3.038, 11.498, -0.913], [-1.519, 4.504, 0.913], [-4.557, 4.504, 0.913], [1.519, 4.504, 0.913], [-1.519, 7.116, 1.02], [-4.557, 7.116, 1.02], [1.519, 7.116, 1.02], [0.0, 5.907, 1.087], [-3.038, 5.907, 1.087], [0.0, 0.099, 1.087], [-1.519, 2.918, 1.897], [-1.519, 8.726, 1.897], [1.519, 2.918, 1.897], [0.0, 2.961, 2.931], [-3.038, 2.961, 2.931], [-3.038, 8.769, 2.931], [0.0, 5.772, 3.02], [-3.038, 5.772, 3.02], [-3.038, 11.58, 3.02], [1.519, 5.814, 4.054], [-1.519, 5.814, 4.054], [-4.557, 5.814, 4.054], [0.0, 2.826, 4.864], [0.0, 8.634, 4.864], [-3.038, 8.634, 4.864], [-4.557, 7.424, 4.931], [-1.519, 1.616, 4.931], [-1.519, 7.424, 4.931], [1.527, 4.231, 5.039], [-1.514, 4.231, 5.039], [-1.508, 10.038, 5.037], [0.017, 3.059, 6.87], [-3.024, 8.862, 6.871], [-3.03, 3.047, 6.877], [-3.018, 11.492, 6.961], [0.02, 5.681, 6.982], [-3.019, 5.691, 6.976], [-1.504, 4.473, 7.013], [-4.538, 4.471, 7.013], [1.541, 4.471, 7.025], [0.023, 1.478, 7.862], [-3.004, 7.293, 7.893], [0.01, 7.278, 7.903], [-4.541, 7.307, 8.92], [-1.486, 1.498, 8.92], [-1.503, 4.348, 8.933], [-1.497, 10.168, 8.938], [-1.499, 7.316, 8.964], [1.567, 4.352, 8.962], [-3.018, 4.425, 9.94], [0.022, 4.376, 9.954], [-2.991, 10.184, 9.989], [0.039, 5.995, 10.818], [-4.502, 7.403, 10.869], [1.545, 7.246, 10.872], [-2.946, 8.622, 10.947], [-0.008, 2.781, 10.906], [-3.103, 5.954, 10.96], [-1.531, 7.185, 10.979], [-6.01, 5.937, 11.036], [-2.904, 2.934, 11.053], [-3.365, 5.461, 13.064], [-0.343, 2.579, 13.06], [-2.823, 3.094, 13.121], [-5.827, 5.994, 13.223], [-0.952, 4.918, 13.286], [-3.996, 7.748, 13.316], [-2.291, 9.461, 13.168], [0.875, 6.604, 13.289], [1.408, 4.257, 13.352], [-1.575, 7.235, 13.385], [-1.454, 3.444, 15.192], [-3.896, 4.04, 15.149], [-4.485, 6.337, 15.288], [-0.822, 1.145, 15.261], [0.976, 2.879, 15.324], [-2.06, 5.774, 15.321], [0.36, 5.239, 15.333], [-3.247, 10.447, 15.301], [-2.672, 8.122, 15.34], [-0.196, 7.562, 15.34], [-4.949, 5.0, 17.356], [-1.901, 2.106, 17.362], [-2.535, 4.395, 17.34], [0.518, 1.498, 17.379], [-1.308, 8.487, 17.393], [1.733, 5.576, 17.389], [-3.135, 6.736, 17.38], [-0.11, 3.834, 17.362], [-0.704, 6.146, 17.391], [-3.747, 9.048, 17.398], [-4.214, 7.684, 19.456], [-1.178, 4.786, 19.444], [-1.769, 7.096, 19.466], [1.263, 4.191, 19.468], [-3.601, 5.353, 19.462], [-0.563, 2.449, 19.458], [-2.396, 9.417, 19.456], [0.649, 6.516, 19.455], [-2.988, 3.02, 19.466], [-6.022, 5.92, 19.48], [-3.459, 10.368, 21.529], [-0.42, 7.463, 21.521], [-4.067, 3.967, 21.537], [-1.016, 1.062, 21.555], [-2.861, 8.025, 21.531], [0.178, 5.128, 21.539], [-4.663, 6.308, 21.587], [-1.641, 3.399, 21.544], [-2.25, 5.709, 21.569], [0.773, 2.79, 21.555]]}}, {"contact_face": "(121)", "contact_strains_percent": [0.8, -4.7], "area_angstrom2": 52.9, "formula": "Ga48Ni56O72W14", "electron_barrier_eV": 0.44, "hole_barrier_eV": 3.75, "interface_energy_J_per_m2": 2.36, "k_mesh": [4, 4, 1], "largest_force_eV_per_angstrom": 0.079, "relaxation_settled": true, "thickest_mixed_layer_angstrom": 0.0, "contact_atoms": 70, "contact_atoms_over_3.6_angstrom_from_the_semiconductors": 50, "structure_from_the_learned_potential": {"lattice_angstrom": [[3.038, 5.808, 0.0], [-6.077, 5.808, 0.0], [-0.53, -3.523, 38.905]], "species": ["Ni", "Ni", "Ni", "Ni", "W", "W", "Ni", "Ni", "Ni", "Ni", "Ni", "Ni", "Ni", "Ni", "Ni", "Ni", "W", "W", "Ni", "Ni", "O", "O", "O", "Ga", "O", "Ga", "O", "O", "Ga", "Ga", "Ga", "Ga", "O", "O", "O", "O", "O", "O", "Ga", "Ga", "Ga", "Ga", "Ga", "Ga", "O", "O", "O", "O", "O", "O", "O", "O", "O", "O", "O", "O", "Ga", "Ga", "Ga", "Ga", "Ga", "Ga", "O", "O", "O", "O", "O", "O", "Ga", "Ga", "Ga", "Ga", "Ga", "Ga", "O", "O", "O", "O", "O", "O", "O", "O", "O", "O", "O", "O", "Ga", "Ga", "Ga", "Ga", "Ga", "Ga", "O", "O", "O", "O", "O", "O", "Ga", "Ga", "Ga", "Ga", "Ga", "Ga", "O", "O", "O", "O", "O", "O", "O", "O", "O", "O", "O", "O", "Ga", "Ga", "Ga", "Ga", "Ga", "Ga", "O", "O", "O", "O", "O", "O", "Ga", "Ga", "Ga", "Ga", "O", "O", "Ga", "O", "Ga", "O", "O", "O", "Ni", "Ni", "W", "W", "Ni", "Ni", "Ni", "Ni", "Ni", "Ni", "Ni", "Ni", "Ni", "Ni", "W", "Ni", "W", "Ni", "Ni", "Ni", "Ni", "Ni", "Ni", "Ni", "W", "W", "Ni", "Ni", "Ni", "Ni", "Ni", "Ni", "Ni", "Ni", "W", "W", "Ni", "Ni", "Ni", "Ni", "Ni", "Ni", "Ni", "Ni", "W", "W", "Ni", "Ni", "Ni", "Ni"], "cartesian_positions_angstrom": [[-1.681, 9.068, -15.32], [1.92, 3.818, -15.334], [1.347, 6.15, -15.301], [-1.114, 6.734, -15.319], [-3.538, 7.276, -15.295], [-0.501, 4.388, -15.29], [-2.298, 2.642, -15.268], [0.122, 2.038, -15.254], [-5.355, 5.545, -15.212], [-2.921, 4.937, -15.208], [-3.078, 8.725, -13.372], [-0.082, 5.766, -13.327], [-0.637, 8.11, -13.303], [2.346, 5.184, -13.273], [0.587, 3.472, -13.262], [-2.455, 6.403, -13.248], [-1.278, 1.674, -13.212], [-4.331, 4.607, -13.137], [-1.856, 4.065, -13.038], [-4.893, 6.963, -13.029], [-4.472, 4.353, -11.063], [-1.466, 1.587, -11.072], [-4.639, 7.375, -11.016], [-3.08, 8.648, -10.966], [-1.55, 4.221, -10.937], [-0.019, 8.693, -10.867], [-1.52, 7.419, -10.917], [1.533, 4.216, -10.93], [0.013, 2.998, -10.816], [1.537, 5.814, -10.022], [-1.518, 5.826, -9.989], [-4.556, 5.855, -9.956], [0.022, 5.864, -9.005], [-3.042, 8.716, -8.998], [-0.007, 0.054, -8.982], [-3.035, 5.856, -8.972], [-3.032, 2.902, -8.952], [-0.012, 2.888, -8.917], [-1.535, 8.716, -7.906], [1.537, 2.925, -7.886], [-1.53, 2.92, -7.852], [0.004, 5.743, -7.035], [-3.037, 11.544, -7.025], [-3.042, 5.739, -7.022], [-4.561, 4.521, -7.031], [1.523, 4.53, -7.012], [-1.518, 4.537, -7.011], [-1.518, 7.15, -6.911], [-4.552, 7.15, -6.909], [1.515, 7.144, -6.896], [-3.04, 5.958, -5.068], [0.005, 0.15, -5.07], [-0.002, 5.958, -5.07], [-3.038, 8.578, -4.931], [0.0, 2.77, -4.931], [0.0, 8.578, -4.931], [-1.519, 7.369, -4.864], [-4.557, 7.369, -4.864], [-1.519, 1.561, -4.864], [-3.038, 4.38, -4.054], [-3.038, 10.188, -4.054], [0.0, 4.38, -4.054], [-1.519, 4.423, -3.02], [-4.557, 4.423, -3.02], [1.519, 4.423, -3.02], [-1.519, 7.234, -2.931], [-4.557, 7.234, -2.931], [1.519, 7.234, -2.931], [0.0, 7.276, -1.897], [-3.038, 7.276, -1.897], [0.0, 1.469, -1.897], [-1.519, 4.288, -1.087], [-1.519, 10.096, -1.087], [1.519, 4.288, -1.087], [0.0, 3.079, -1.02], [-3.038, 3.079, -1.02], [-3.038, 8.886, -1.02], [0.0, 5.69, -0.913], [-3.038, 5.69, -0.913], [-3.038, 11.498, -0.913], [-1.519, 4.504, 0.913], [-4.557, 4.504, 0.913], [1.519, 4.504, 0.913], [-1.519, 7.116, 1.02], [-4.557, 7.116, 1.02], [1.519, 7.116, 1.02], [0.0, 5.907, 1.087], [-3.038, 5.907, 1.087], [0.0, 0.099, 1.087], [-1.519, 2.918, 1.897], [-1.519, 8.726, 1.897], [1.519, 2.918, 1.897], [0.0, 2.961, 2.931], [-3.038, 2.961, 2.931], [-3.038, 8.769, 2.931], [0.0, 5.772, 3.02], [-3.038, 5.772, 3.02], [-3.038, 11.58, 3.02], [1.519, 5.814, 4.054], [-1.519, 5.814, 4.054], [-4.557, 5.814, 4.054], [0.0, 2.826, 4.864], [0.0, 8.634, 4.864], [-3.038, 8.634, 4.864], [-4.557, 7.424, 4.931], [-1.519, 1.616, 4.931], [-1.519, 7.424, 4.931], [1.522, 4.237, 5.068], [-1.516, 4.236, 5.069], [-1.523, 10.045, 5.069], [-3.033, 3.05, 6.895], [0.0, 3.043, 6.911], [-3.042, 8.853, 6.909], [-0.001, 5.656, 7.012], [-3.04, 5.664, 7.014], [-3.034, 11.48, 7.033], [1.522, 4.456, 7.022], [-4.559, 4.459, 7.024], [-1.523, 4.451, 7.034], [0.012, 7.274, 7.852], [-3.055, 7.27, 7.885], [0.017, 1.478, 7.906], [-1.507, 7.308, 8.914], [1.514, 7.295, 8.95], [1.518, 4.335, 8.974], [-1.51, 10.135, 8.982], [-4.552, 7.287, 8.996], [-1.537, 4.327, 9.004], [-3.037, 10.145, 9.96], [0.002, 4.367, 9.994], [-3.052, 4.38, 10.02], [-1.533, 7.196, 10.812], [0.001, 2.768, 10.911], [-3.05, 5.978, 10.926], [-1.502, 1.499, 10.866], [0.031, 5.974, 10.938], [-4.518, 7.35, 10.962], [-2.956, 8.623, 11.015], [2.957, 5.844, 11.061], [-0.054, 8.606, 11.071], [-2.705, 9.04, 13.032], [0.337, 6.132, 13.04], [2.818, 5.59, 13.138], [-0.237, 8.525, 13.212], [0.934, 3.794, 13.251], [-2.107, 6.724, 13.264], [-3.869, 5.011, 13.28], [-0.881, 2.089, 13.299], [-1.439, 4.432, 13.326], [-4.515, 7.283, 13.371], [1.403, 5.26, 15.206], [-2.243, 10.46, 15.219], [-1.64, 8.159, 15.252], [0.781, 7.556, 15.268], [-1.017, 5.809, 15.292], [-0.406, 3.463, 15.32], [-4.057, 8.731, 15.3], [-2.864, 4.047, 15.304], [-3.44, 6.38, 15.337], [0.164, 1.131, 15.319], [1.849, 6.588, 17.354], [-1.185, 9.494, 17.348], [-0.58, 7.188, 17.36], [-3.612, 10.095, 17.343], [-1.788, 3.117, 17.385], [-4.827, 6.018, 17.383], [0.053, 4.868, 17.366], [-2.992, 7.772, 17.38], [-2.389, 5.454, 17.388], [0.644, 2.549, 17.385], [1.108, 3.905, 19.435], [-1.932, 6.81, 19.443], [-1.333, 4.498, 19.447], [-4.375, 7.401, 19.449], [0.495, 6.241, 19.453], [-2.544, 9.145, 19.455], [-0.716, 2.176, 19.46], [-3.75, 5.081, 19.459], [-0.121, 8.576, 19.471], [2.919, 5.671, 19.463], [0.338, 1.219, 21.519], [-2.695, 4.124, 21.521], [0.937, 7.613, 21.542], [-2.094, 10.518, 21.529], [-0.261, 3.557, 21.523], [-3.298, 6.464, 21.526], [1.569, 5.294, 21.547], [-1.476, 8.194, 21.567], [-0.861, 5.894, 21.55], [-3.904, 8.795, 21.557]]}, "structure_relaxed_in_r2scan": {"lattice_angstrom": [[3.038, 5.808, 0.0], [-6.077, 5.808, 0.0], [-0.353, -3.413, 38.925]], "species": ["Ni", "Ni", "Ni", "Ni", "W", "W", "Ni", "Ni", "Ni", "Ni", "Ni", "Ni", "Ni", "Ni", "Ni", "Ni", "W", "W", "Ni", "Ni", "O", "O", "O", "Ga", "O", "Ga", "O", "O", "Ga", "Ga", "Ga", "Ga", "O", "O", "O", "O", "O", "O", "Ga", "Ga", "Ga", "Ga", "Ga", "Ga", "O", "O", "O", "O", "O", "O", "O", "O", "O", "O", "O", "O", "Ga", "Ga", "Ga", "Ga", "Ga", "Ga", "O", "O", "O", "O", "O", "O", "Ga", "Ga", "Ga", "Ga", "Ga", "Ga", "O", "O", "O", "O", "O", "O", "O", "O", "O", "O", "O", "O", "Ga", "Ga", "Ga", "Ga", "Ga", "Ga", "O", "O", "O", "O", "O", "O", "Ga", "Ga", "Ga", "Ga", "Ga", "Ga", "O", "O", "O", "O", "O", "O", "O", "O", "O", "O", "O", "O", "Ga", "Ga", "Ga", "Ga", "Ga", "Ga", "O", "O", "O", "O", "O", "O", "Ga", "Ga", "Ga", "Ga", "O", "O", "Ga", "O", "Ga", "O", "O", "O", "Ni", "Ni", "W", "W", "Ni", "Ni", "Ni", "Ni", "Ni", "Ni", "Ni", "Ni", "Ni", "Ni", "W", "Ni", "W", "Ni", "Ni", "Ni", "Ni", "Ni", "Ni", "Ni", "W", "W", "Ni", "Ni", "Ni", "Ni", "Ni", "Ni", "Ni", "Ni", "W", "W", "Ni", "Ni", "Ni", "Ni", "Ni", "Ni", "Ni", "Ni", "W", "W", "Ni", "Ni", "Ni", "Ni"], "cartesian_positions_angstrom": [[-1.757, 8.994, -15.341], [1.843, 3.747, -15.344], [1.269, 6.074, -15.305], [-1.201, 6.672, -15.332], [-3.62, 7.207, -15.322], [-0.586, 4.312, -15.324], [-2.387, 2.578, -15.257], [0.03, 1.963, -15.286], [-5.453, 5.474, -15.159], [-3.015, 4.877, -15.194], [-3.132, 8.679, -13.387], [-0.145, 5.694, -13.353], [-0.683, 8.039, -13.28], [2.235, 5.097, -13.193], [0.528, 3.382, -13.316], [-2.508, 6.354, -13.29], [-1.305, 1.626, -13.216], [-4.381, 4.533, -13.122], [-1.898, 4.018, -13.063], [-4.921, 6.901, -13.063], [-4.438, 4.384, -11.042], [-1.473, 1.577, -11.049], [-4.643, 7.399, -10.991], [-3.07, 8.642, -10.986], [-1.543, 4.23, -10.88], [0.01, 8.703, -10.865], [-1.491, 7.444, -10.862], [1.585, 4.251, -10.893], [0.038, 3.044, -10.862], [1.552, 5.834, -9.982], [-1.509, 5.841, -9.96], [-4.549, 5.885, -9.946], [0.032, 5.869, -8.962], [-3.028, 8.719, -8.967], [0.013, 0.066, -8.94], [-3.033, 5.87, -8.938], [-3.02, 2.907, -8.917], [0.003, 2.901, -8.916], [-1.523, 8.721, -7.898], [1.543, 2.929, -7.894], [-1.508, 2.927, -7.859], [0.014, 5.741, -7.028], [-3.027, 11.54, -7.017], [-3.034, 5.735, -7.017], [-4.551, 4.516, -6.982], [1.531, 4.523, -6.974], [-1.506, 4.533, -6.971], [-1.512, 7.151, -6.876], [-4.547, 7.156, -6.876], [1.526, 7.15, -6.868], [-3.037, 5.965, -5.039], [0.007, 0.157, -5.04], [0.004, 5.966, -5.04], [-3.038, 8.578, -4.931], [0.0, 2.77, -4.931], [0.0, 8.578, -4.931], [-1.519, 7.369, -4.864], [-4.557, 7.369, -4.864], [-1.519, 1.561, -4.864], [-3.038, 4.38, -4.054], [-3.038, 10.188, -4.054], [0.0, 4.38, -4.054], [-1.519, 4.423, -3.02], [-4.557, 4.423, -3.02], [1.519, 4.423, -3.02], [-1.519, 7.234, -2.931], [-4.557, 7.234, -2.931], [1.519, 7.234, -2.931], [0.0, 7.276, -1.897], [-3.038, 7.276, -1.897], [0.0, 1.469, -1.897], [-1.519, 4.288, -1.087], [-1.519, 10.096, -1.087], [1.519, 4.288, -1.087], [0.0, 3.079, -1.02], [-3.038, 3.079, -1.02], [-3.038, 8.886, -1.02], [0.0, 5.69, -0.913], [-3.038, 5.69, -0.913], [-3.038, 11.498, -0.913], [-1.519, 4.504, 0.913], [-4.557, 4.504, 0.913], [1.519, 4.504, 0.913], [-1.519, 7.116, 1.02], [-4.557, 7.116, 1.02], [1.519, 7.116, 1.02], [0.0, 5.907, 1.087], [-3.038, 5.907, 1.087], [0.0, 0.099, 1.087], [-1.519, 2.918, 1.897], [-1.519, 8.726, 1.897], [1.519, 2.918, 1.897], [0.0, 2.961, 2.931], [-3.038, 2.961, 2.931], [-3.038, 8.769, 2.931], [0.0, 5.772, 3.02], [-3.038, 5.772, 3.02], [-3.038, 11.58, 3.02], [1.519, 5.814, 4.054], [-1.519, 5.814, 4.054], [-4.557, 5.814, 4.054], [0.0, 2.826, 4.864], [0.0, 8.634, 4.864], [-3.038, 8.634, 4.864], [-4.557, 7.424, 4.931], [-1.519, 1.616, 4.931], [-1.519, 7.424, 4.931], [1.516, 4.229, 5.038], [-1.525, 4.229, 5.039], [-1.528, 10.037, 5.039], [-3.047, 3.042, 6.866], [-0.012, 3.04, 6.875], [-3.053, 8.844, 6.875], [-0.018, 5.658, 6.97], [-3.056, 5.667, 6.973], [-3.051, 11.484, 6.981], [1.509, 4.456, 7.015], [-4.574, 4.46, 7.017], [-1.538, 4.451, 7.028], [-0.013, 7.264, 7.855], [-3.071, 7.262, 7.89], [-0.005, 1.47, 7.898], [-1.527, 7.293, 8.906], [1.494, 7.282, 8.92], [1.505, 4.319, 8.936], [-1.54, 10.123, 8.941], [-4.576, 7.28, 8.964], [-1.56, 4.317, 8.962], [-3.056, 10.107, 9.943], [-0.018, 4.344, 9.959], [-3.079, 4.353, 9.985], [-1.565, 7.146, 10.844], [-0.033, 2.741, 10.86], [-3.105, 5.949, 10.868], [-1.538, 1.484, 10.871], [0.011, 5.957, 10.879], [-4.531, 7.351, 10.984], [-2.964, 8.595, 10.99], [2.9, 5.793, 11.047], [-0.066, 8.606, 11.051], [-2.719, 9.064, 13.066], [0.331, 6.138, 13.058], [2.818, 5.624, 13.123], [-0.257, 8.53, 13.22], [0.94, 3.799, 13.284], [-2.097, 6.768, 13.306], [-3.809, 5.053, 13.235], [-0.885, 2.112, 13.295], [-1.424, 4.459, 13.353], [-4.507, 7.285, 13.386], [1.439, 5.275, 15.19], [-2.205, 10.483, 15.175], [-1.605, 8.188, 15.281], [0.81, 7.572, 15.264], [-0.989, 5.84, 15.322], [-0.373, 3.48, 15.334], [-4.033, 8.753, 15.324], [-2.842, 4.076, 15.314], [-3.415, 6.406, 15.348], [0.185, 1.156, 15.342], [1.89, 6.613, 17.365], [-1.14, 9.526, 17.361], [-0.53, 7.222, 17.38], [-3.555, 10.132, 17.346], [-1.744, 3.142, 17.393], [-4.78, 6.041, 17.398], [0.098, 4.886, 17.362], [-2.953, 7.793, 17.382], [-2.34, 5.48, 17.4], [0.692, 2.573, 17.394], [1.166, 3.934, 19.445], [-1.873, 6.843, 19.457], [-1.275, 4.53, 19.469], [-4.319, 7.432, 19.469], [0.552, 6.271, 19.463], [-2.486, 9.175, 19.464], [-0.659, 2.203, 19.459], [-3.691, 5.109, 19.459], [-0.063, 8.607, 19.484], [2.977, 5.698, 19.471], [0.408, 1.255, 21.527], [-2.625, 4.161, 21.533], [1.007, 7.656, 21.564], [-2.018, 10.558, 21.545], [-0.188, 3.592, 21.537], [-3.229, 6.502, 21.53], [1.634, 5.321, 21.548], [-1.418, 8.218, 21.585], [-0.784, 5.93, 21.56], [-3.832, 8.823, 21.568]]}}, {"contact_face": "(211)", "contact_strains_percent": [1.7, -5.6], "area_angstrom2": 52.9, "formula": "Ga48Ni48O72W12", "electron_barrier_eV": 0.13, "hole_barrier_eV": 4.06, "interface_energy_J_per_m2": 2.51, "k_mesh": [4, 4, 1], "largest_force_eV_per_angstrom": 0.073, "relaxation_settled": true, "thickest_mixed_layer_angstrom": 0.0, "contact_atoms": 60, "contact_atoms_over_3.6_angstrom_from_the_semiconductors": 42, "structure_from_the_learned_potential": {"lattice_angstrom": [[3.038, 5.808, 0.0], [-6.077, 5.808, 0.0], [-1.926, 4.526, 37.239]], "species": ["W", "W", "Ni", "Ni", "Ni", "Ni", "Ni", "Ni", "Ni", "Ni", "W", "W", "Ni", "Ni", "Ni", "Ni", "O", "O", "Ga", "Ga", "O", "O", "O", "O", "Ga", "Ga", "Ga", "Ga", "O", "O", "O", "O", "O", "O", "Ga", "Ga", "Ga", "Ga", "Ga", "Ga", "O", "O", "O", "O", "O", "O", "O", "O", "O", "O", "O", "O", "Ga", "Ga", "Ga", "Ga", "Ga", "Ga", "O", "O", "O", "O", "O", "O", "Ga", "Ga", "Ga", "Ga", "Ga", "Ga", "O", "O", "O", "O", "O", "O", "O", "O", "O", "O", "O", "O", "Ga", "Ga", "Ga", "Ga", "Ga", "Ga", "O", "O", "O", "O", "O", "O", "Ga", "Ga", "Ga", "Ga", "Ga", "Ga", "O", "O", "O", "O", "O", "O", "O", "O", "O", "O", "O", "O", "Ga", "Ga", "Ga", "Ga", "Ga", "Ga", "O", "O", "O", "O", "O", "O", "Ga", "Ga", "Ga", "Ga", "O", "O", "O", "O", "Ga", "Ga", "O", "O", "Ni", "Ni", "Ni", "Ni", "W", "W", "Ni", "Ni", "Ni", "Ni", "Ni", "Ni", "Ni", "Ni", "W", "W", "Ni", "Ni", "Ni", "Ni", "Ni", "Ni", "Ni", "Ni", "W", "W", "Ni", "Ni", "Ni", "Ni", "Ni", "Ni", "Ni", "Ni", "W", "W", "Ni", "Ni", "Ni", "Ni", "Ni", "Ni", "Ni", "Ni"], "cartesian_positions_angstrom": [[-1.649, 6.95, -15.447], [1.38, 4.012, -15.437], [-4.166, 6.516, -15.035], [-1.112, 3.589, -15.032], [2.522, 6.084, -14.576], [-0.502, 9.019, -14.545], [0.049, 5.673, -14.209], [-2.978, 8.575, -14.166], [-2.463, 5.313, -13.82], [0.56, 2.355, -13.747], [-1.862, 1.872, -13.36], [-4.916, 4.82, -13.355], [1.758, 4.425, -12.942], [-1.263, 7.331, -12.926], [-0.892, 4.04, -12.698], [-3.876, 6.879, -12.676], [-1.567, 10.092, -11.15], [-1.55, 1.554, -11.134], [-3.047, 2.947, -10.871], [0.073, 2.848, -10.939], [1.597, 4.215, -10.935], [-4.49, 7.401, -10.916], [-1.53, 7.467, -10.92], [-1.593, 4.245, -10.888], [-3.016, 8.743, -10.801], [1.512, 5.832, -10.038], [-4.554, 5.78, -9.988], [-1.534, 5.85, -9.987], [-0.009, 0.053, -9.02], [0.008, 5.876, -9.017], [0.006, 2.872, -9.006], [-3.052, 2.913, -8.95], [-3.052, 5.843, -8.98], [-3.011, 8.731, -8.904], [-1.504, 2.922, -7.914], [1.508, 2.917, -7.889], [-1.502, 8.728, -7.83], [0.006, 5.744, -7.038], [-3.045, 11.559, -7.036], [-3.036, 5.738, -7.02], [-1.508, 4.529, -7.046], [1.514, 4.535, -7.041], [-4.559, 4.544, -7.007], [1.524, 7.155, -6.927], [-4.562, 7.149, -6.915], [-1.513, 7.136, -6.903], [-3.036, 5.959, -5.072], [-0.004, 0.151, -5.076], [0.005, 5.958, -5.078], [-3.038, 8.578, -4.931], [0.0, 2.77, -4.931], [0.0, 8.578, -4.931], [-1.519, 7.369, -4.864], [-4.557, 7.369, -4.864], [-1.519, 1.561, -4.864], [-3.038, 4.38, -4.054], [-3.038, 10.188, -4.054], [0.0, 4.38, -4.054], [-1.519, 4.423, -3.02], [-4.557, 4.423, -3.02], [1.519, 4.423, -3.02], [-1.519, 7.234, -2.931], [-4.557, 7.234, -2.931], [1.519, 7.234, -2.931], [0.0, 7.276, -1.897], [-3.038, 7.276, -1.897], [0.0, 1.469, -1.897], [-1.519, 4.288, -1.087], [-1.519, 10.096, -1.087], [1.519, 4.288, -1.087], [0.0, 3.079, -1.02], [-3.038, 3.079, -1.02], [-3.038, 8.886, -1.02], [0.0, 5.69, -0.913], [-3.038, 5.69, -0.913], [-3.038, 11.498, -0.913], [-1.519, 4.504, 0.913], [-4.557, 4.504, 0.913], [1.519, 4.504, 0.913], [-1.519, 7.116, 1.02], [-4.557, 7.116, 1.02], [1.519, 7.116, 1.02], [0.0, 5.907, 1.087], [-3.038, 5.907, 1.087], [0.0, 0.099, 1.087], [-1.519, 2.918, 1.897], [-1.519, 8.726, 1.897], [1.519, 2.918, 1.897], [0.0, 2.961, 2.931], [-3.038, 2.961, 2.931], [-3.038, 8.769, 2.931], [0.0, 5.772, 3.02], [-3.038, 5.772, 3.02], [-3.038, 11.58, 3.02], [1.519, 5.814, 4.054], [-1.519, 5.814, 4.054], [-4.557, 5.814, 4.054], [0.0, 2.826, 4.864], [0.0, 8.634, 4.864], [-3.038, 8.634, 4.864], [-4.557, 7.424, 4.931], [-1.519, 1.616, 4.931], [-1.519, 7.424, 4.931], [1.516, 4.237, 5.078], [-1.513, 4.236, 5.076], [-1.521, 10.044, 5.073], [-3.046, 8.867, 6.904], [-3.034, 3.047, 6.913], [-0.003, 3.038, 6.927], [-3.038, 5.652, 7.01], [0.004, 5.659, 7.04], [-3.049, 11.473, 7.051], [-4.561, 4.458, 7.021], [-1.514, 4.445, 7.036], [1.512, 4.451, 7.038], [-3.059, 7.276, 7.834], [0.013, 7.279, 7.884], [-0.011, 1.466, 7.918], [-1.545, 7.272, 8.898], [-1.501, 10.154, 8.982], [-4.543, 7.284, 8.959], [-1.527, 1.516, 9.001], [1.511, 4.313, 9.017], [-1.509, 4.332, 9.019], [-3.022, 10.15, 9.986], [-3.038, 4.411, 9.992], [0.008, 4.36, 10.039], [-1.539, 7.258, 10.793], [0.064, 0.143, 10.88], [-3.022, 8.533, 10.918], [-0.065, 8.596, 10.916], [-0.074, 5.979, 10.935], [1.45, 7.342, 10.934], [-4.548, 7.247, 10.888], [0.022, 2.832, 11.134], [-2.983, 5.909, 11.15], [-0.667, 9.121, 12.678], [2.428, 6.149, 12.697], [-3.285, 8.672, 12.924], [-0.231, 5.771, 12.942], [0.359, 2.51, 13.36], [-2.666, 5.373, 13.358], [-2.066, 2.03, 13.749], [-2.081, 10.69, 13.823], [-1.568, 7.429, 14.172], [1.48, 4.521, 14.211], [-4.042, 6.983, 14.55], [-0.992, 4.108, 14.577], [-0.394, 0.796, 15.033], [-3.417, 3.677, 15.038], [0.151, 6.178, 15.437], [-2.897, 9.051, 15.448], [-2.346, 5.746, 15.862], [0.697, 2.833, 15.873], [-4.804, 5.335, 16.288], [-1.758, 2.436, 16.289], [1.829, 4.889, 16.733], [-1.208, 7.787, 16.738], [-0.64, 4.489, 17.132], [-3.683, 7.376, 17.139], [-0.082, 1.146, 17.579], [-3.12, 4.055, 17.576], [0.48, 6.546, 17.99], [-2.56, 9.451, 17.988], [-1.999, 6.129, 18.398], [1.039, 3.229, 18.392], [-4.472, 5.682, 18.85], [-1.434, 2.781, 18.844], [2.166, 5.269, 19.253], [-0.874, 8.173, 19.251], [-3.35, 7.765, 19.66], [-0.313, 4.854, 19.663], [0.251, 1.535, 20.102], [-2.792, 4.421, 20.109], [0.812, 6.932, 20.505], [-2.225, 9.831, 20.509], [-1.677, 6.474, 20.952], [1.37, 3.576, 20.954], [-4.129, 6.078, 21.368], [-1.085, 3.164, 21.38]]}, "structure_relaxed_in_r2scan": {"lattice_angstrom": [[3.038, 5.808, 0.0], [-6.077, 5.808, 0.0], [-1.945, 4.526, 37.231]], "species": ["W", "W", "Ni", "Ni", "Ni", "Ni", "Ni", "Ni", "Ni", "Ni", "W", "W", "Ni", "Ni", "Ni", "Ni", "O", "O", "Ga", "Ga", "O", "O", "O", "O", "Ga", "Ga", "Ga", "Ga", "O", "O", "O", "O", "O", "O", "Ga", "Ga", "Ga", "Ga", "Ga", "Ga", "O", "O", "O", "O", "O", "O", "O", "O", "O", "O", "O", "O", "Ga", "Ga", "Ga", "Ga", "Ga", "Ga", "O", "O", "O", "O", "O", "O", "Ga", "Ga", "Ga", "Ga", "Ga", "Ga", "O", "O", "O", "O", "O", "O", "O", "O", "O", "O", "O", "O", "Ga", "Ga", "Ga", "Ga", "Ga", "Ga", "O", "O", "O", "O", "O", "O", "Ga", "Ga", "Ga", "Ga", "Ga", "Ga", "O", "O", "O", "O", "O", "O", "O", "O", "O", "O", "O", "O", "Ga", "Ga", "Ga", "Ga", "Ga", "Ga", "O", "O", "O", "O", "O", "O", "Ga", "Ga", "Ga", "Ga", "O", "O", "O", "O", "Ga", "Ga", "O", "O", "Ni", "Ni", "Ni", "Ni", "W", "W", "Ni", "Ni", "Ni", "Ni", "Ni", "Ni", "Ni", "Ni", "W", "W", "Ni", "Ni", "Ni", "Ni", "Ni", "Ni", "Ni", "Ni", "W", "W", "Ni", "Ni", "Ni", "Ni", "Ni", "Ni", "Ni", "Ni", "W", "W", "Ni", "Ni", "Ni", "Ni", "Ni", "Ni", "Ni", "Ni"], "cartesian_positions_angstrom": [[-1.639, 6.963, -15.435], [1.396, 4.019, -15.419], [-4.167, 6.542, -15.019], [-1.108, 3.601, -15.006], [2.538, 6.091, -14.561], [-0.487, 9.021, -14.526], [0.052, 5.679, -14.194], [-2.961, 8.583, -14.128], [-2.462, 5.319, -13.801], [0.56, 2.347, -13.704], [-1.86, 1.877, -13.339], [-4.912, 4.832, -13.351], [1.743, 4.43, -12.957], [-1.25, 7.323, -12.907], [-0.889, 4.061, -12.663], [-3.84, 6.897, -12.649], [-1.565, 10.102, -11.113], [-1.552, 1.547, -11.092], [-3.054, 2.949, -10.912], [0.08, 2.83, -10.967], [1.599, 4.216, -10.894], [-4.5, 7.382, -10.88], [-1.53, 7.471, -10.867], [-1.625, 4.253, -10.863], [-3.017, 8.748, -10.864], [1.508, 5.831, -10.022], [-4.559, 5.774, -9.961], [-1.543, 5.851, -9.972], [-0.014, 0.052, -8.976], [0.001, 5.866, -8.98], [0.004, 2.87, -8.979], [-3.052, 2.915, -8.938], [-3.057, 5.843, -8.935], [-3.014, 8.734, -8.905], [-1.51, 2.925, -7.922], [1.514, 2.919, -7.905], [-1.507, 8.725, -7.853], [0.005, 5.735, -7.042], [-3.046, 11.548, -7.038], [-3.04, 5.727, -7.017], [-1.511, 4.518, -6.992], [1.513, 4.52, -6.989], [-4.563, 4.526, -6.96], [1.519, 7.158, -6.887], [-4.564, 7.155, -6.876], [-1.514, 7.14, -6.867], [-3.037, 5.964, -5.037], [-0.005, 0.157, -5.042], [0.004, 5.964, -5.042], [-3.038, 8.578, -4.931], [0.0, 2.77, -4.931], [0.0, 8.578, -4.931], [-1.519, 7.369, -4.864], [-4.557, 7.369, -4.864], [-1.519, 1.561, -4.864], [-3.038, 4.38, -4.054], [-3.038, 10.188, -4.054], [0.0, 4.38, -4.054], [-1.519, 4.423, -3.02], [-4.557, 4.423, -3.02], [1.519, 4.423, -3.02], [-1.519, 7.234, -2.931], [-4.557, 7.234, -2.931], [1.519, 7.234, -2.931], [0.0, 7.276, -1.897], [-3.038, 7.276, -1.897], [0.0, 1.469, -1.897], [-1.519, 4.288, -1.087], [-1.519, 10.096, -1.087], [1.519, 4.288, -1.087], [0.0, 3.079, -1.02], [-3.038, 3.079, -1.02], [-3.038, 8.886, -1.02], [0.0, 5.69, -0.913], [-3.038, 5.69, -0.913], [-3.038, 11.498, -0.913], [-1.519, 4.504, 0.913], [-4.557, 4.504, 0.913], [1.519, 4.504, 0.913], [-1.519, 7.116, 1.02], [-4.557, 7.116, 1.02], [1.519, 7.116, 1.02], [0.0, 5.907, 1.087], [-3.038, 5.907, 1.087], [0.0, 0.099, 1.087], [-1.519, 2.918, 1.897], [-1.519, 8.726, 1.897], [1.519, 2.918, 1.897], [0.0, 2.961, 2.931], [-3.038, 2.961, 2.931], [-3.038, 8.769, 2.931], [0.0, 5.772, 3.02], [-3.038, 5.772, 3.02], [-3.038, 11.58, 3.02], [1.519, 5.814, 4.054], [-1.519, 5.814, 4.054], [-4.557, 5.814, 4.054], [0.0, 2.826, 4.864], [0.0, 8.634, 4.864], [-3.038, 8.634, 4.864], [-4.557, 7.424, 4.931], [-1.519, 1.616, 4.931], [-1.519, 7.424, 4.931], [1.516, 4.231, 5.043], [-1.514, 4.23, 5.043], [-1.52, 10.038, 5.038], [-3.042, 8.862, 6.868], [-3.03, 3.041, 6.876], [0.001, 3.037, 6.888], [-3.032, 5.669, 6.96], [0.008, 5.674, 6.988], [-3.044, 11.485, 6.994], [-4.554, 4.468, 7.019], [-1.51, 4.455, 7.039], [1.516, 4.46, 7.043], [-3.048, 7.278, 7.854], [0.01, 7.276, 7.904], [-0.006, 1.462, 7.925], [-1.54, 7.27, 8.904], [-1.497, 10.161, 8.937], [-4.54, 7.28, 8.941], [-1.52, 1.517, 8.98], [1.52, 4.329, 8.982], [-1.502, 4.337, 8.978], [-3.012, 10.152, 9.973], [-3.033, 4.42, 9.964], [0.014, 4.364, 10.024], [-1.534, 7.255, 10.86], [0.108, 0.134, 10.864], [-3.02, 8.533, 10.869], [-0.052, 8.619, 10.882], [-0.074, 5.979, 10.897], [1.447, 7.363, 10.97], [-4.536, 7.246, 10.917], [0.036, 2.841, 11.095], [-2.985, 5.901, 11.116], [-0.704, 9.106, 12.653], [2.42, 6.134, 12.668], [-3.294, 8.677, 12.908], [-0.21, 5.765, 12.961], [0.354, 2.51, 13.343], [-2.67, 5.363, 13.355], [-2.065, 2.041, 13.707], [-2.081, 10.684, 13.804], [-1.581, 7.419, 14.134], [1.483, 4.515, 14.197], [-4.055, 6.981, 14.529], [-1.003, 4.104, 14.565], [-0.395, 0.786, 15.01], [-3.412, 3.653, 15.023], [0.14, 6.176, 15.422], [-2.901, 9.04, 15.439], [-2.348, 5.746, 15.84], [0.702, 2.832, 15.85], [-4.808, 5.328, 16.27], [-1.758, 2.427, 16.274], [1.83, 4.899, 16.72], [-1.206, 7.794, 16.729], [-0.641, 4.487, 17.13], [-3.686, 7.37, 17.139], [-0.082, 1.15, 17.575], [-3.121, 4.057, 17.571], [0.473, 6.548, 17.976], [-2.567, 9.453, 17.972], [-2.004, 6.129, 18.394], [1.038, 3.233, 18.385], [-4.483, 5.68, 18.851], [-1.44, 2.784, 18.842], [2.16, 5.268, 19.263], [-0.879, 8.172, 19.26], [-3.363, 7.764, 19.66], [-0.324, 4.856, 19.664], [0.241, 1.542, 20.096], [-2.804, 4.426, 20.106], [0.8, 6.927, 20.507], [-2.237, 9.822, 20.515], [-1.688, 6.486, 20.962], [1.362, 3.585, 20.965], [-4.148, 6.081, 21.385], [-1.098, 3.167, 21.396]]}}], "notes_on_the_results": {"notes": ["at electron barriers under 0.31 eV the Fermi level is inside r²SCAN's own conduction band, whose electrons may hold the barrier up", "the valence edge is the highest level on the k-mesh, without spin–orbit coupling, so the gap and the hole barrier may be a little over this method's converged values"]}, "run_times": ["structure search with the learned potential PET-MAD, 8 runs (180 to 242 atoms): 656 to 1,160 s each on 16 vCPUs (AMD EPYC, Intel Xeon).", "r²SCAN relaxation, 4 runs (180 to 242 atoms): 199 to 901 s each on 16 vCPUs (AMD EPYC, Intel Xeon).", "r²SCAN single point (242 atoms): 746 s on 60 vCPUs (AMD EPYC).", "r²SCAN single point, 3 runs (180 to 190 atoms): 233 to 315 s each on 16 vCPUs (AMD EPYC, Intel Xeon)."]}